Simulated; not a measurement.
{"formula": "AcRuTlH6", "space_group": "P3m1", "property": "Mössbauer parameters", "of": {"nucleus": "99Ru"}, "method": {"name": "r²SCAN", "program": "dft", "known_error": "In our tests its isomer shifts missed 11 measured ones by 0.06 mm/s on average, of a range of 1.9."}, "notes": ["The parameters are for atoms at rest. Velocities are for the γ ray of 89.4 keV. The coupling is eQVzz, for the excited level's tabulated quadrupole moment Q of +231 mb (Stone, IAEA, INDC(NDS)-0833, 2021).", "The isomer shift is against Ru metal, from the density at the nucleus by a straight line that is fitted to the measured shifts of 11 sites. Four of those are complex ions, which we calculated in salts of our own choice. We haven't compared this nucleus's calculated couplings with measured ones.", "Spin–orbit coupling is left out, which can move the gradients at and beside Tl. In our tests it moved some heavy elements' by next to nothing, and Bi's in Bi₂Se₃ by over half.", "The remaining notes are on the crystal's structure and ground state.", "The gap in r²SCAN is typically 20 to 30% too narrow, by our tests."], "structure": {"cell": {"a": 5.054, "c": 4.745}, "sites": [["Ac", "1a", 0, 0, 0], ["Ru", "1b", "1/3", "2/3", 0.3208], ["Tl", "1c", "2/3", "1/3", 0.5859], ["H", "3d", 0.1643, 0.8357, 0.5084], ["H", "3d", 0.488, 0.512, 0.1082]], "relaxed_in": "r²SCAN", "starting_structure": "a calculated one from the Alexandria database"}, "values": {"sites": {"Ru": {"isomer_shift_mm_per_s": -0.22, "quadrupole_coupling_mm_per_s": -0.32, "Vzz_1e21_V_per_m2": -4.1, "asymmetry": 0, "Vzz_axis": "along c"}}}, "ground_state": {"method": "r²SCAN", "program": "dft", "energy_above_hull_meV_per_atom": 0, "magnetic_order": "none"}, "notes_on_the_results": {"notes": ["By Löwdin's projections, Ru's d orbitals hold 7.42 electrons, and dxy + dx²−y² − (dxz + dyz)/2 − dz² is −0.16, with z along the axis of Vzz. These counts move charge from anions to cations, so they compare only between sites with like neighbours, and to about 0.03 electron. A positive imbalance makes Vzz more positive, but uneven p orbitals, which aren't counted, often outweigh it."]}, "run_times": {"this_property": ["r²SCAN single point with electric field gradients (9 atoms, 486 k-points): 16 s on 4 vCPUs (Intel Xeon).", "r²SCAN single point (9 atoms, 486 k-points): 24 s on 4 vCPUs (Intel Xeon).", "Together these used 2.7 vCPU-minutes."]}}